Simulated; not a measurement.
{"formula": "BaIn2Sn3", "space_group": "P6/mmm", "property": "plasma frequency and Fermi velocity", "method": {"name": "r²SCAN", "program": "The DFT code and BoltzTraP2 26.3.1", "known_error": "In our tests on 28 metals, its plasma frequencies missed the measured ones by 13% in the median and were mostly too high, most of all in the magnets Fe and FeSn, at 1.7 and 2.6 times the measured."}, "notes": ["BoltzTraP2 interpolated the bands from 4004 irreducible k-points. The sums over the Fermi surface are at 300 K, without spin–orbit coupling. The plasma frequency is Drude's, unscreened. All electrons are taken to have one mean free path λ, which isn't calculated. Correlations that make electrons heavier are left out.", "The remaining notes are on the crystal's structure and ground state.", "r²SCAN puts grey tin, the reference for Sn, about 0.1 eV per atom too far below white tin, the metal (against the real difference in Mehl et al., arXiv:2010.07168). So a metal's formation energy can be about 0.1 eV too high for each Sn atom, as our fit to measured intermetallics also finds, with a wide scatter. That changes its energy above the hull only where elemental Sn is a competing phase."], "structure": {"cell": {"a": 6.493, "c": 5.164}, "sites": [["Ba", "1a", 0, 0, 0], ["In", "2c", "1/3", "2/3", 0], ["Sn", "3g", 0.5, 0, 0.5]], "relaxed_in": "r²SCAN", "starting_structure": "a calculated one from the Alexandria database"}, "values": {"plasma_frequency_eV": 6.91, "rms_fermi_velocity_1e5_m_per_s": 10.9, "resistivity_times_mean_free_path_1e-16_ohm_m2": 12.0, "lowest_plasma_frequency_eV": 5.77, "highest_plasma_frequency_eV": 8.74, "resistivity_times_mean_free_path_along_best_axis_1e-16_ohm_m2": 8.14, "resistivity_times_mean_free_path_along_worst_axis_1e-16_ohm_m2": 15.6}, "ground_state": {"method": "r²SCAN", "program": "dft", "energy_above_hull_meV_per_atom": 173, "magnetic_order": "none"}, "notes_on_the_results": {"notes": ["The plasma frequency is 5.77 eV in the ab plane and 8.74 along c, with a root mean square of 6.91. On their own k-mesh, these sums have 0.49 states per eV and atom at the Fermi level.", "The resistivity times λ is 15.6 × 10⁻¹⁶ Ω m² in the ab plane and 8.14 along c, with a harmonic mean of 12.0."]}, "run_times": {"this_property": ["r²SCAN single point with band energies, 2 runs (6 atoms, 288 k-points): 7 s (bands at 98 k-points) and 16 s (bands at 40 k-points) on 4 vCPUs.", "r²SCAN single point with band energies, 10 runs (6 atoms, 288 k-points): from 6 s (bands at 240 k-points) to 28 s (bands at 1,440 k-points) on 16 vCPUs, summing to 2.0 min.", "BoltzTraP2, band interpolation and Boltzmann transport, 5 runs (6 atoms): from 7 s (4 bands, 40 irreducible k-points) to 26 s (6 bands, 1,440 irreducible k-points) on 4 vCPUs (AMD EPYC), summing to 72 s.", "BoltzTraP2, band interpolation and Boltzmann transport (6 atoms, 6 bands, 4,004 irreducible k-points): 1.8 min on 32 vCPUs (Intel Xeon).", "Together these used 96 vCPU-minutes."]}}